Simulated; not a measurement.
{"formula": "MnZn6", "space_group": "Fm-3m", "property": "magnetocrystalline anisotropy and orbital moments", "method": {"name": "r²SCAN with spin–orbit coupling, in the projected form, by second variation, summed by tetrahedra", "program": "dft", "known_error": "On 20 ferromagnetic metals in our tests, given their measured structures and orders, it had the measured easy direction for 16 and the anisotropy constant within a factor of two for 10, but another order can reverse its sign. r²SCAN has no unique form for spins that can tilt. On 60 random magnets with small cells, in the DFT code but with smearing, older PAW data and coarser k-meshes, the spin–orbit part in its multicollinear form, which we trust less, differed from the projected form's by a median of 21%, and had the other sign for 6. In the projected form, second variation came within 10% of self-consistent runs for 56 of the 58 of those that had both."}, "notes": ["The anisotropy is for 0 K, and includes the dipolar energy. We haven't tested the orbital moments against measurements.", "The remaining notes are on the crystal's structure and ground state.", "r²SCAN can give a metal moments that are too large, or that the real one lacks, and can choose the wrong order."], "caution": "The crystal's structure or ground state is in some doubt; see the notes after the results.", "structure": {"cell": {"a": 7.492}, "sites": [["Mn", "4a", 0, 0, 0], ["Zn", "24d", 0, 0.25, 0.25]], "relaxed_in": "r²SCAN", "starting_structure": "a calculated one, made by putting other elements into a structure from the Materials Project or the Crystallography Open Database and relaxing it with the learned potential PET-OMat"}, "values": {"anisotropy_constant_MJ_per_m3": -0.021, "anisotropy_energy_meV_per_magnetic_atom": -0.014, "easy_plane_at_right_angles_to": "c", "direction_is_clear_of_the_k_point_error": true, "orbital_moments_μB": {"spins along c": {"Mn": 0.01, "Zn": -0.002}, "spins along a": {"Mn": 0.008, "Zn": -0.001}}}, "ground_state": {"method": "r²SCAN", "program": "dft", "energy_above_hull_meV_per_atom": 19, "magnetic_order": "antiferromagnetic"}, "notes_on_the_results": {"notes": ["In the calculated order, spins are opposed in 2/3 of the Mn–Mn pairs at 5.30 Å and in none at 7.49 Å. The real crystal's pattern can be another.", "Spin–orbit coupling is added to the collinear state by second variation. In r²SCAN the spin moments within atomic spheres are Mn ±3.18; Zn ±0.05 and 0.00 μB.", "The spins lie in the plane at right angles to c. Along c they cost 0.0140 meV per magnetic atom more, so K = −0.0213 MJ/m³, to within about 0.0049 from the k-points and how they are summed. The order has less symmetry than the crystal, and this is for the domain whose spins are reversed by the shortest step along [011] and kept by that along [110].", "In meV per magnetic atom, the energy along a less that along c is made of −0.0053 from spin–orbit coupling in second variation with smearing, +0.0004 from removing the smearing and −0.0091 from the dipolar fields between the atoms (without a sample's shape). Half the change in each element's spin–orbit energy is Mn +0.0065, Zn −0.0112. That splits what two elements cause together equally between them, and would add up to the first part if second order were exact.", "Orbital moments are means over a site's atoms, projected on orthogonalised (Löwdin) atomic orbitals, in second variation, and positive where parallel to the atom's spin.", "The dipolar part is summed over the spin density of the run without spin–orbit coupling. It leaves out each atom's field on itself, taking an atom to be all the points that lie nearest to it. With touching spheres as the atoms, it would be −0.0081 meV per magnetic atom, in place of −0.0091.", "In its projected form, r²SCAN sees the spin density only along the direction that is being tested, so a tilt of the spins away from that direction has no exchange field.", "The finest k-mesh has 1,960 points. The directions' energies are summed on it by tetrahedra, which have no smearing but converge more slowly with the k-mesh. The density, the spin and orbital moments and the elements' shares have a Gaussian smearing of 0.1 eV. The PAW data and the cutoff, of 528 eV, are the defaults of the DFT code.", "The remaining notes are on the crystal's structure and ground state.", "In its magnetic order, a distortion strains the crystal by up to 2.6%, which is averaged out in the structure that is given."]}, "run_times": {"this_property": ["r²SCAN single point (14 atoms, 245 k-points, spin-polarised): 14 s on 4 vCPUs (Intel Xeon).", "NumPy and SciPy, dipolar sum over the spin density: 5 s on 4 vCPUs (Intel Xeon).", "r²SCAN single point with force-theorem magnetic anisotropy, continued from the converged state (14 atoms, 245 k-points, 1,960-point k-mesh for the non-self-consistent bands, spin-polarised): 4.0 min on 4 vCPUs (Intel Xeon).", "Together these used 17 vCPU-minutes."]}}